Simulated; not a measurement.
{"material": "amorphous Ti₅₂Cu₃₀Ir₁₃Co₅", "nominal_atomic_percent": {"Co": 5.0, "Cu": 30.0, "Ir": 13.0, "Ti": 52.0}, "how_its_cells_were_made": "The learned potential PET-OMat-S 1.0 cooled 6 melts of about 100 atoms (starting temperature 1700 to 1900 K) at 13 to 15 K/ps, with its pressure corrected to DFT's, to 45% of their starting temperature, and then to 300 K in a few ps. VASP, in r²SCAN at one k-point, with collinear spin from a ferromagnetic start, then relaxed each glass's atoms and volume at 0 K. So fast a quench leaves more disorder than a real glass has, and the composition may really crystallise or unmix.", "cell": "Number 6 of 6. One cell's values scatter about the glass's.", "atoms_in_the_cell": {"Co": 5, "Cu": 30, "Ir": 13, "Ti": 52}, "structure": {"method": "A learned potential's quench, relaxed in r²SCAN by VASP.", "cubic_cell_side_angstrom": 11.386, "positions_angstrom": {"Co": [[7.86, 9.69, 5.85], [6.32, 9.75, 4.14], [4.93, 8.2, 8.23], [3.73, 5.3, 5.16], [10.69, 6.88, 10.58]], "Cu": [[0.91, 1.95, 10.18], [5.05, 3.27, 11.07], [3.1, 6.57, 7.34], [10.86, 5.15, 8.3], [6.49, 4.14, 1.56], [0.44, 4.34, 10.39], [11.3, 0.6, 3.28], [7.08, 0.32, 2.71], [2.9, 0.11, 6.15], [5.61, 5.33, 3.56], [9.24, 9.91, 8.78], [2.3, 9.71, 2.25], [0.24, 9.05, 8.76], [6.61, 11.02, 0.38], [0.97, 3.2, 8.09], [5.39, 1.18, 7.14], [10.19, 3.18, 7.03], [7.58, 11.2, 7.72], [7.33, 3.22, 10.08], [11.04, 9.7, 2.19], [6.52, 2.66, 3.47], [0.95, 7.75, 2.57], [7.48, 7.19, 9.9], [0.65, 10.8, 6.95], [3.41, 4.17, 7.34], [5.4, 3.31, 8.52], [3.06, 2.63, 5.44], [6.27, 5.28, 10.6], [10.56, 3.68, 4.74], [4.02, 3.35, 3.3]], "Ir": [[2.49, 5.48, 2.86], [8.14, 3.25, 5.57], [10.31, 7.98, 4.32], [3.32, 1.33, 10.75], [2.84, 8.68, 9.8], [9.98, 4.34, 2.12], [0.63, 7.25, 6.65], [6.98, 5.8, 5.87], [10.9, 11.01, 10.75], [9.64, 7.32, 8.34], [4.12, 10.81, 8.63], [3.63, 9.54, 4.62], [3.81, 6.28, 10.1]], "Ti": [[2.71, 0.76, 3.39], [2.35, 7.34, 4.72], [2.36, 3.16, 0.94], [1.74, 10.99, 9.46], [4.86, 0.81, 4.5], [0.73, 1.67, 5.7], [9.66, 0.69, 5.93], [1.3, 0.39, 1.05], [8.44, 0.6, 10.16], [5.41, 5.82, 8.14], [7.69, 7.64, 4.21], [1.16, 3.13, 3.2], [4.33, 5.32, 1.1], [3.87, 10.32, 11.36], [4.82, 10.28, 2.44], [5.03, 7.45, 5.72], [0.61, 5.65, 0.99], [9.2, 1.99, 3.37], [7.37, 9.13, 1.84], [5.63, 3.56, 5.86], [7.77, 2.25, 7.78], [1.28, 6.67, 9.23], [9.36, 11.32, 1.29], [2.62, 9.06, 7.11], [1.31, 4.85, 6.13], [0.66, 8.75, 11.38], [9.75, 7.27, 1.94], [4.87, 1.56, 1.54], [6.45, 9.75, 9.51], [8.14, 4.88, 3.6], [7.43, 7.9, 7.35], [5.44, 7.94, 11.33], [5.39, 10.1, 6.54], [0.07, 5.74, 3.77], [7.8, 2.19, 0.93], [2.85, 7.53, 0.93], [9.85, 3.07, 9.55], [5.68, 1.08, 9.79], [7.25, 6.55, 1.4], [10.69, 2.4, 0.8], [2.91, 4.06, 9.83], [0.92, 9.94, 4.55], [10.09, 9.12, 6.53], [9.14, 10.32, 3.91], [8.12, 5.11, 8.29], [10.67, 0.84, 8.39], [9.1, 5.13, 11.23], [7.21, 0.78, 5.24], [9.14, 8.74, 11.0], [9.63, 6.0, 6.06], [5.02, 7.63, 2.79], [3.1, 1.78, 8.04]]}}, "density": {"method": "The volume that VASP's r²SCAN gave after the learned potential's quench.", "known_error": "Against 31 measured amorphous metals it was 3% high on average, and its root-mean-square error in a change was 9%.", "g_per_cm3": 8.09}}